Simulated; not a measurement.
{"formula": "Y2Pd2Sn", "space_group": "P4/mbm", "property": "electric field gradients and quadrupole couplings", "method": {"name": "r²SCAN", "program": "our DFT code", "known_error": "In our tests on 74 crystals, 83 quadrupole couplings of various elements lay typically 10% from the measured ones, and within 25% four times in five, though small ones can be far off."}, "notes": ["The gradients are for atoms at rest. Vzz is the tensor's principal value of largest size. A coupling is the size of eQVzz/h, for the isotope's tabulated quadrupole moment Q (Stone, IAEA, INDC(NDS)-0833, 2021).", "Spin–orbit coupling is left out, which can move the gradients at and beside Sn. In our tests it moved some heavy elements' by next to nothing, and Bi's in Bi₂Se₃ by over half.", "The gradient at Pd is what is left of large parts that cancel. In our repeats of gradients over 0.3 × 10²¹ V/m² that passed our other checks, our DFT code's and VASP's sizes differed by over a quarter at 3 of 36 sites of Pd and 12 of 55 of Pt."], "caution": "Some of these results are doubtful; see the notes after them.", "values": {"sites": {"Y": {"Vzz_1e21_V_per_m2": 5.24, "asymmetry": 0.28}, "Pd": {"Vzz_1e21_V_per_m2": 13.1, "asymmetry": 0.06, "Vzz_axis": "along c", "isotope": "105Pd", "quadrupole_coupling_size_MHz": 208, "highest_NQR_line_MHz": 62.5}, "Sn": {"Vzz_1e21_V_per_m2": 8.9, "asymmetry": 0.0}}}, "structure": {"cell": {"a": 7.673, "c": 3.722}, "sites": [["Y", "4g", 0.1748, 0.6748, 0], ["Pd", "4h", 0.3731, 0.8731, 0.5], ["Sn", "2b", 0, 0, 0.5]], "relaxed_in": "r²SCAN", "starting_structure": "a calculated one from the Alexandria database"}, "ground_state": {"method": "r²SCAN", "program": "our DFT code", "energy_above_hull_meV_per_atom": 0, "magnetic_order": "none"}, "notes_on_the_results": {"notes": ["By Löwdin's projections, Pd's d orbitals hold 9.34 electrons, and dxy + dx²−y² − (dxz + dyz)/2 − dz² is +0.03, with z along the axis of Vzz. These counts move charge from anions to cations, so they compare only between sites with like neighbours, and to about 0.03 electron. A positive imbalance makes Vzz more positive, but uneven p orbitals, which aren't counted, often outweigh it.", "At Y and Sn, a coarser mesh of k-points may change the gradient by up to a quarter, or by 0.04 × 10²¹ V/m² where it is small.", "The remaining notes are on the crystal's structure and ground state.", "Learned potentials relaxed some other structures of this formula and put them higher, and DFT didn't calculate them, so one may still be lower."]}, "run_times": {"this_property": ["Our DFT code, r²SCAN single point with electric field gradients, 2 runs (10 atoms): 10 s (882 k-points) and 17 s (1,782 k-points) on 16 vCPUs (AMD EPYC).", "Our DFT code, r²SCAN single point (10 atoms, 400 k-points): 25 s on 4 vCPUs (AMD EPYC).", "Together these used 8.9 vCPU-minutes."]}}